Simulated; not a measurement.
{"material": "Pt₃Sn(111) on TiO₂(110) (rutile structure)", "family": "metal films on oxides and halides", "design": {"metal": "Pt3Sn(111)", "substrate": "TiO2(110)"}, "interface": "Pt₃Sn(111) on TiO₂(110) (rutile structure)", "metal_structure": "L1₂", "model": "A clean film on a clean face, at 0 K. It is strained to a common cell with at least six of its atoms to a layer, and never to a smaller one or a multiple of that, even where the two lattices match, so it usually meets the face at many different sites. The work of adhesion is the work to part them, or twice the metal's surface energy if that is less. The contact angle follows from it by the Young–Dupré equation.", "method": "r²SCAN+rVV10 with PAW, in the DFT code. The film was then moved to slabs of six and of seven layers, relaxed beforehand in the face's smallest cell. The work to part is the mean on those two, and the DFT structure and the distances are on seven layers. The ceramic's surface energy is the mean for slabs of six and of seven layers, which give 0.87 and 0.96 J/m², by r²SCAN+rVV10, with its own PAW datasets and a smooth cutoff centred on 540 eV. Those two had every atom free, 0.05 eV of smearing and a dipole correction. Each material's crystal, the ceramic's surface energy, the metal's and an insulator's band edges were calculated once beforehand, and aren't among this design's timed runs. The crystals and edges are from the DFT code, and a surface energy whose method isn't given above is from the DFT code.", "check_against_measurements": {"summary": "The work of adhesion was compared with published wetting, mostly read at second hand (Harding 1970, Ogino 1973, Li 1992, Gladkikh 2015, and others). Nearly all is of liquid drops, whose works were divided by 0.78, the median ratio of the liquids' measured tensions to the calculated surface energies. On 46 pairs, changes were 0.73 J/m² off, against 0.84 for predicting none, but changes of substrate alone were no better than predicting none, and Fe, Co and Ni on silica came out about 1 J/m² too low. So the least change is supported only for a change of metal. A single contact angle, fitted to all pairs, does better, at 0.60. Pairs that reacted in the laboratory were left out, though some are allowed here, such as Ti on MgO. The angle was not scored, and the height and the barrier are unchecked. Three pairs that were found later, on Y₂O₃ and BaTiO₃, were missed by 0.4 to 0.6 J/m², and leave those figures nearly as they are. Only 16 of the listed crystals were compared, so the rest are unchecked, as are films of Sb, Bi and compounds.", "properties": {"work of adhesion": {"bar": "missed, with an error in a change of 0.73 J/m² where at most 0.45 was allowed, and 73% of signs right where 80% were needed", "least_change_taken_as_resolved": "0.8 J/m²"}}, "failed": {"a work of adhesion's change between two substrates": "an error in a change of 0.68 J/m², against a bar of 0.45 and 0.60 for predicting no change"}}, "warnings": ["There is no Hubbard U, and no spin unless the metal is a magnet, so electrons that pass to the oxide's cations are poorly described.", "The film is perfectly ordered, and none of its elements is let gather at a face. Its contact angle is only formal."], "caution": "Some of these results are doubtful; see the notes after them.", "work_of_adhesion_J_per_m2": 0.66, "work_to_part_J_per_m2": 0.66, "work_to_part_before_sides_relax_J_per_m2": null, "work_to_part_by_PET_MAD_J_per_m2": null, "given_back_as_sides_relax_J_per_m2": null, "contact_angle_degrees": 128, "metal_surface_energy_J_per_m2": 1.71, "ceramic_surface_energy_mean_of_both_faces_J_per_m2": 0.91, "first_layer_above_highest_ceramic_atom_angstrom": 2.1, "first_layer_to_nearest_ceramic_atom": {"Pt–O": {"least_angstrom": 2.13, "mean_angstrom": 2.86, "film_atoms": 12, "film_atoms_near_the_least": 4, "near_means_within_angstrom": 0.35}, "Pt–Ti": {"least_angstrom": 3.4, "mean_angstrom": 3.68, "film_atoms": 12, "film_atoms_near_the_least": 8, "near_means_within_angstrom": 0.35}, "Sn–O": {"least_angstrom": 2.18, "mean_angstrom": 2.74, "film_atoms": 4, "film_atoms_near_the_least": 2, "near_means_within_angstrom": 0.35}, "Sn–Ti": {"least_angstrom": 3.52, "mean_angstrom": 3.59, "film_atoms": 4, "film_atoms_near_the_least": 4, "near_means_within_angstrom": 0.35}}, "in_the_top_angstrom_of_a_cell_of_the_bare_face": "1 O", "area_angstrom2": 114.8, "film_principal_strains": [0.0411, -0.01], "angle_as_laid_between_film_shortest_in_plane_bond_and_face_shortest_repeat_degrees": 0.0, "k_mesh": [4, 2, 1], "electron_barrier_with_HSE06_edges_eV": null, "ceramic_HSE06_gap_on_its_mesh_eV": 3.39, "barrier_range_over_the_middle_atoms_eV": null, "barrier_definition": "The bulk's HSE06 conduction edge, lined up on the electrostatic potential at the slab's middle atoms, less the slab's r²SCAN+rVV10 Fermi level. The range is the span of those atoms' line-ups. That span is between single sites of a thin, relaxed slab, and isn't the mean's error. In 173 test designs the innermost atoms alone moved the mean by at most about 0.25 eV.", "bulk_HSE06_and_r2SCAN_edges_seconds_on_16_CPUs": 7, "crystals": ["Pt₃Sn is indexed in Pm-3m, with a = 4.010 Å, as DFT relaxed it. It started from the Crystallography Open Database's entry 1523555, which PET-MAD relaxed first."], "structure_relaxed_by_PET_MAD": {"cell_angstrom": [[0.0, 5.904, 0.0], [-19.445, 0.0, 0.0], [0.0, 0.0, 28.983]], "elements": ["O", "O", "O", "O", "O", "O", "Ti", "Ti", "Ti", "Ti", "Ti", "Ti", "Ti", "Ti", "Ti", "Ti", "Ti", "Ti", "O", "O", "O", "O", "O", "O", "O", "O", "O", "O", "O", "O", "O", "O", "O", "O", "O", "O", "O", "O", "O", "O", "O", "O", "Ti", "Ti", "Ti", "Ti", "Ti", "Ti", "Ti", "Ti", "Ti", "Ti", "Ti", "Ti", "O", "O", "O", "O", "O", "O", "O", "O", "O", "O", "O", "O", "O", "O", "O", "O", "O", "O", "O", "O", "O", "O", "O", "O", "Ti", "Ti", "Ti", "Ti", "Ti", "Ti", "Ti", "Ti", "Ti", "Ti", "Ti", "Ti", "O", "O", "O", "O", "O", "O", "O", "O", "O", "O", "O", "O", "O", "O", "O", "O", "O", "O", "Pt", "Pt", "Pt", "Pt", "Pt", "Pt", "Pt", "Pt", "Pt", "Pt", "Pt", "Pt", "Sn", "Sn", "Sn", "Sn", "Pt", "Pt", "Pt", "Pt", "Pt", "Pt", "Pt", "Pt", "Pt", "Pt", "Pt", "Pt", "Sn", "Sn", "Sn", "Sn", "Pt", "Pt", "Pt", "Pt", "Pt", "Pt", "Pt", "Pt", "Pt", "Pt", "Pt", "Pt", "Sn", "Sn", "Sn", "Sn", "Pt", "Pt", "Pt", "Pt", "Pt", "Pt", "Pt", "Pt", "Pt", "Pt", "Pt", "Pt", "Sn", "Sn", "Sn", "Sn"], "positions_angstrom": [[-3.239, 0.01, 5.5], [-9.721, 0.01, 5.5], [-16.203, 0.01, 5.5], [-3.239, 2.961, 5.5], [-9.721, 2.961, 5.5], [-16.203, 2.961, 5.5], [-19.444, 0.002, 6.844], [-6.48, 0.002, 6.844], [-12.962, 0.002, 6.844], [-19.444, 2.954, 6.844], [-6.48, 2.954, 6.844], [-12.962, 2.954, 6.844], [-3.239, 1.492, 6.58], [-9.721, 1.492, 6.58], [-16.202, 1.492, 6.58], [-3.239, 4.443, 6.58], [-9.721, 4.443, 6.58], [-16.202, 4.443, 6.58], [-5.279, 1.484, 6.556], [-11.76, 1.484, 6.556], [-18.242, 1.484, 6.556], [-5.279, 4.436, 6.556], [-11.76, 4.436, 6.556], [-18.242, 4.436, 6.556], [-1.199, 1.484, 6.554], [-7.681, 1.484, 6.554], [-14.162, 1.484, 6.554], [-1.199, 4.436, 6.554], [-7.681, 4.436, 6.554], [-14.162, 4.436, 6.554], [-3.239, 0.001, 8.021], [-9.721, 0.001, 8.021], [-16.203, 0.001, 8.021], [-3.239, 2.953, 8.021], [-9.721, 2.953, 8.021], [-16.203, 2.953, 8.021], [-19.445, 0.002, 8.69], [-6.482, 0.002, 8.69], [-12.963, 0.002, 8.69], [-19.445, 2.953, 8.69], [-6.482, 2.953, 8.69], [-12.963, 2.953, 8.69], [-3.241, 0.0, 9.963], [-9.723, 0.0, 9.963], [-16.204, 0.0, 9.963], [-3.241, 2.952, 9.963], [-9.723, 2.952, 9.963], [-16.204, 2.952, 9.963], [0.0, 1.476, 9.963], [-6.482, 1.476, 9.963], [-12.964, 1.476, 9.963], [0.0, 4.428, 9.963], [-6.482, 4.428, 9.963], [-12.964, 4.428, 9.963], [-1.972, 1.476, 9.963], [-8.454, 1.476, 9.963], [-14.936, 1.476, 9.963], [-1.972, 4.428, 9.963], [-8.454, 4.428, 9.963], [-14.936, 4.428, 9.963], [-4.509, 1.476, 9.963], [-10.991, 1.476, 9.963], [-17.473, 1.476, 9.963], [-4.509, 4.428, 9.963], [-10.991, 4.428, 9.963], [-17.473, 4.428, 9.963], [-19.447, 0.005, 11.288], [-6.495, -0.005, 11.262], [-12.946, 0.003, 11.275], [-19.457, 2.954, 11.27], [-6.478, 2.947, 11.267], [-12.96, 2.956, 11.286], [-3.23, 5.878, 11.986], [-9.742, 5.853, 12.004], [-16.213, 5.968, 11.986], [-3.227, 2.902, 11.992], [-9.731, 2.922, 11.995], [-16.194, 3.015, 11.989], [-19.442, 0.016, 13.158], [-6.512, -0.019, 13.126], [-12.919, 0.021, 13.115], [-19.48, 2.976, 13.106], [-6.45, 2.932, 13.148], [-12.978, 2.968, 13.144], [-3.254, 1.477, 13.398], [-9.714, 1.46, 13.176], [-16.201, 1.529, 13.295], [-3.248, 4.414, 13.17], [-9.711, 4.426, 13.407], [-16.208, 4.479, 13.296], [-5.262, 1.437, 13.35], [-11.713, 1.483, 13.4], [-18.232, 1.516, 13.384], [-5.252, 4.418, 13.309], [-11.722, 4.423, 13.431], [-18.236, 4.44, 13.379], [-1.243, 1.478, 13.429], [-7.716, 1.46, 13.329], [-14.171, 1.488, 13.386], [-1.252, 4.43, 13.385], [-7.704, 4.392, 13.371], [-14.176, 4.468, 13.384], [-3.33, -0.082, 14.52], [-9.618, -0.033, 14.529], [-16.208, 0.097, 14.496], [-3.356, 2.925, 14.51], [-9.65, 2.869, 14.533], [-16.194, 3.047, 14.51], [-11.306, 9.731, 16.747], [-25.891, 6.842, 16.542], [-20.962, 9.72, 16.719], [-16.113, 6.371, 16.595], [-13.809, 8.354, 16.652], [-28.426, 5.603, 16.576], [-23.438, 8.479, 16.579], [-18.688, 5.33, 16.617], [-11.524, 6.82, 16.661], [-26.005, 9.822, 16.504], [-21.152, 6.684, 16.742], [-16.474, 9.406, 16.592], [-13.7, 5.209, 16.554], [-28.293, 8.391, 16.498], [-23.598, 5.406, 16.484], [-18.785, 8.085, 16.547], [-13.104, 6.751, 18.919], [-27.679, 9.8, 18.854], [-22.875, 6.834, 18.887], [-17.906, 9.695, 18.898], [-15.472, 5.205, 18.922], [-10.58, 8.21, 18.906], [-25.216, 5.303, 18.906], [-20.324, 8.214, 18.942], [-13.036, 9.728, 18.949], [-27.567, 6.83, 18.906], [-22.744, 9.8, 18.919], [-17.828, 6.785, 18.873], [-15.472, 8.195, 18.813], [-10.59, 5.369, 18.855], [-25.192, 8.351, 18.747], [-20.289, 5.303, 18.894], [-14.708, 9.73, 21.168], [-29.292, 6.778, 21.168], [-24.431, 9.73, 21.168], [-19.57, 6.778, 21.168], [-12.277, 5.302, 21.168], [-26.862, 8.254, 21.168], [-22.0, 5.302, 21.168], [-17.139, 8.254, 21.168], [-14.708, 6.778, 21.168], [-29.292, 9.73, 21.168], [-24.431, 6.778, 21.168], [-19.57, 9.73, 21.168], [-12.277, 8.254, 21.168], [-26.862, 5.302, 21.168], [-22.0, 8.254, 21.168], [-17.139, 5.302, 21.168], [-11.467, 9.73, 23.483], [-26.051, 6.778, 23.483], [-21.19, 9.73, 23.483], [-16.328, 6.778, 23.483], [-13.898, 8.254, 23.483], [-28.482, 5.302, 23.483], [-23.621, 8.254, 23.483], [-18.759, 5.302, 23.483], [-11.467, 6.778, 23.483], [-26.051, 9.73, 23.483], [-21.19, 6.778, 23.483], [-16.328, 9.73, 23.483], [-13.898, 5.302, 23.483], [-28.482, 8.254, 23.483], [-23.621, 5.302, 23.483], [-18.759, 8.254, 23.483]]}, "structure_relaxed_by_DFT": {"cell_angstrom": [[0.0, 5.904, 0.0], [-19.445, 0.0, 0.0], [0.0, 0.0, 42.05]], "elements": ["O", "O", "O", "O", "O", "O", "Ti", "Ti", "Ti", "Ti", "Ti", "Ti", "Ti", "Ti", "Ti", "Ti", "Ti", "Ti", "O", "O", "O", "O", "O", "O", "O", "O", "O", "O", "O", "O", "O", "O", "O", "O", "O", "O", "O", "O", "O", "O", "O", "O", "Ti", "Ti", "Ti", "Ti", "Ti", "Ti", "Ti", "Ti", "Ti", "Ti", "Ti", "Ti", "O", "O", "O", "O", "O", "O", "O", "O", "O", "O", "O", "O", "O", "O", "O", "O", "O", "O", "O", "O", "O", "O", "O", "O", "Ti", "Ti", "Ti", "Ti", "Ti", "Ti", "Ti", "Ti", "Ti", "Ti", "Ti", "Ti", "O", "O", "O", "O", "O", "O", "O", "O", "O", "O", "O", "O", "O", "O", "O", "O", "O", "O", "O", "O", "O", "O", "O", "O", "Ti", "Ti", "Ti", "Ti", "Ti", "Ti", "Ti", "Ti", "Ti", "Ti", "Ti", "Ti", "O", "O", "O", "O", "O", "O", "O", "O", "O", "O", "O", "O", "O", "O", "O", "O", "O", "O", "O", "O", "O", "O", "O", "O", "Ti", "Ti", "Ti", "Ti", "Ti", "Ti", "Ti", "Ti", "Ti", "Ti", "Ti", "Ti", "O", "O", "O", "O", "O", "O", "O", "O", "O", "O", "O", "O", "O", "O", "O", "O", "O", "O", "O", "O", "O", "O", "O", "O", "Ti", "Ti", "Ti", "Ti", "Ti", "Ti", "Ti", "Ti", "Ti", "Ti", "Ti", "Ti", "O", "O", "O", "O", "O", "O", "O", "O", "O", "O", "O", "O", "O", "O", "O", "O", "O", "O", "O", "O", "O", "O", "O", "O", "Ti", "Ti", "Ti", "Ti", "Ti", "Ti", "Ti", "Ti", "Ti", "Ti", "Ti", "Ti", "O", "O", "O", "O", "O", "O", "O", "O", "O", "O", "O", "O", "O", "O", "O", "O", "O", "O", "Pt", "Pt", "Pt", "Pt", "Pt", "Pt", "Pt", "Pt", "Pt", "Pt", "Pt", "Pt", "Sn", "Sn", "Sn", "Sn", "Pt", "Pt", "Pt", "Pt", "Pt", "Pt", "Pt", "Pt", "Pt", "Pt", "Pt", "Pt", "Sn", "Sn", "Sn", "Sn", "Pt", "Pt", "Pt", "Pt", "Pt", "Pt", "Pt", "Pt", "Pt", "Pt", "Pt", "Pt", "Sn", "Sn", "Sn", "Sn", "Pt", "Pt", "Pt", "Pt", "Pt", "Pt", "Pt", "Pt", "Pt", "Pt", "Pt", "Pt", "Sn", "Sn", "Sn", "Sn"], "positions_angstrom": [[-3.224, -0.055, 5.478], [-9.71, -0.055, 5.479], [-16.189, -0.055, 5.487], [-3.224, 2.896, 5.479], [-9.71, 2.896, 5.479], [-16.189, 2.897, 5.487], [0.016, -0.055, 6.976], [-6.467, -0.055, 6.968], [-12.949, -0.055, 6.977], [0.016, 2.897, 6.976], [-6.467, 2.897, 6.968], [-12.949, 2.897, 6.977], [-3.225, 1.42, 6.538], [-9.708, 1.421, 6.538], [-16.189, 1.421, 6.546], [-3.225, 4.372, 6.538], [-9.708, 4.372, 6.538], [-16.189, 4.372, 6.546], [-5.246, 1.421, 6.634], [-11.728, 1.421, 6.641], [-18.21, 1.421, 6.641], [-5.246, 4.372, 6.634], [-11.728, 4.373, 6.641], [-18.21, 4.373, 6.641], [-1.204, 1.421, 6.639], [-7.687, 1.421, 6.633], [-14.169, 1.421, 6.642], [-1.204, 4.373, 6.639], [-7.687, 4.372, 6.633], [-14.169, 4.373, 6.642], [-3.226, -0.055, 8.027], [-9.707, -0.055, 8.027], [-16.189, -0.054, 8.036], [-3.226, 2.897, 8.026], [-9.707, 2.897, 8.028], [-16.189, 2.897, 8.036], [0.014, -0.045, 21.802], [-6.491, -0.063, 21.78], [-12.966, -0.042, 21.809], [0.014, 2.912, 21.802], [-6.492, 2.887, 21.779], [-12.966, 2.909, 21.809], [-3.24, -0.059, 23.078], [-9.722, -0.063, 23.049], [-16.203, -0.026, 23.1], [-3.237, 2.889, 23.035], [-9.722, 2.893, 23.085], [-16.203, 2.927, 23.09], [0.002, 1.429, 22.979], [-6.48, 1.416, 22.967], [-12.963, 1.436, 22.984], [-0.001, 4.39, 22.985], [-6.477, 4.36, 22.963], [-12.962, 4.384, 22.983], [-1.952, 1.417, 23.043], [-8.443, 1.411, 23.08], [-14.914, 1.446, 23.091], [-1.951, 4.369, 23.053], [-8.443, 4.365, 23.074], [-14.915, 4.401, 23.09], [-4.527, 1.413, 23.043], [-11.01, 1.418, 23.073], [-17.485, 1.449, 23.086], [-4.526, 4.363, 23.046], [-11.01, 4.369, 23.067], [-17.486, 4.398, 23.093], [-0.003, -0.029, 24.383], [-6.484, -0.07, 24.326], [-12.949, -0.04, 24.37], [-0.01, 2.909, 24.354], [-6.482, 2.886, 24.337], [-12.957, 2.918, 24.384], [-3.232, -0.075, 24.999], [-9.75, -0.092, 25.044], [-16.206, 0.017, 25.055], [-3.232, 2.857, 24.997], [-9.747, 2.876, 25.044], [-16.192, 2.963, 25.054], [-0.014, -0.024, 26.206], [-6.497, -0.077, 26.131], [-12.939, -0.023, 26.166], [-0.024, 2.937, 26.15], [-6.47, 2.87, 26.162], [-12.965, 2.928, 26.19], [-3.259, 1.396, 26.368], [-9.72, 1.37, 26.32], [-16.201, 1.568, 26.372], [-3.254, 4.31, 26.302], [-9.704, 4.349, 26.404], [-16.217, 4.52, 26.421], [-5.258, 1.39, 26.373], [-11.718, 1.44, 26.489], [-18.227, 1.486, 26.485], [-5.258, 4.355, 26.371], [-11.719, 4.386, 26.502], [-18.225, 4.407, 26.448], [-1.254, 1.444, 26.468], [-7.722, 1.395, 26.384], [-14.183, 1.458, 26.471], [-1.259, 4.389, 26.429], [-7.718, 4.35, 26.402], [-14.184, 4.432, 26.496], [-3.351, -0.124, 27.518], [-9.632, -0.085, 27.585], [-16.205, 0.074, 27.568], [-3.354, 2.862, 27.524], [-9.635, 2.832, 27.567], [-16.194, 3.012, 27.588], [3.25, -0.046, 18.559], [-3.232, -0.055, 18.531], [-9.724, -0.056, 18.549], [3.249, 2.906, 18.559], [-3.232, 2.895, 18.531], [-9.724, 2.897, 18.548], [0.009, -0.049, 19.757], [-6.482, -0.058, 19.753], [-12.955, -0.049, 19.762], [0.005, 2.903, 19.765], [-6.472, 2.894, 19.746], [-12.961, 2.903, 19.76], [3.247, 1.395, 19.81], [-3.235, 1.421, 19.783], [-9.717, 1.435, 19.791], [3.246, 4.35, 19.808], [-3.235, 4.386, 19.783], [-9.717, 4.376, 19.791], [1.266, 1.428, 19.826], [-5.218, 1.419, 19.809], [-11.699, 1.426, 19.832], [1.266, 4.38, 19.824], [-5.218, 4.369, 19.809], [-11.699, 4.378, 19.833], [-1.252, 1.426, 19.822], [-7.739, 1.418, 19.804], [-14.216, 1.428, 19.829], [-1.252, 4.378, 19.82], [-7.739, 4.37, 19.806], [-14.216, 4.38, 19.829], [3.246, -0.037, 21.113], [-3.238, -0.059, 21.074], [-9.715, -0.058, 21.101], [3.248, 2.915, 21.114], [-3.237, 2.894, 21.078], [-9.714, 2.893, 21.098], [6.489, -0.052, 15.297], [0.014, -0.052, 15.294], [-6.476, -0.056, 15.284], [6.489, 2.9, 15.297], [0.014, 2.9, 15.294], [-6.476, 2.896, 15.285], [3.25, -0.051, 16.498], [-3.231, -0.055, 16.477], [-9.714, -0.055, 16.491], [3.25, 2.901, 16.502], [-3.232, 2.897, 16.49], [-9.714, 2.897, 16.48], [6.491, 1.424, 16.572], [0.009, 1.426, 16.57], [-6.472, 1.419, 16.561], [6.491, 4.377, 16.572], [0.009, 4.375, 16.571], [-6.472, 4.373, 16.561], [4.528, 1.425, 16.572], [-1.954, 1.421, 16.553], [-8.438, 1.421, 16.563], [4.528, 4.377, 16.572], [-1.954, 4.374, 16.554], [-8.438, 4.372, 16.563], [1.975, 1.425, 16.57], [-4.509, 1.42, 16.55], [-10.991, 1.422, 16.559], [1.975, 4.377, 16.57], [-4.509, 4.373, 16.55], [-10.991, 4.373, 16.559], [6.494, -0.052, 17.843], [0.007, -0.051, 17.838], [-6.471, -0.056, 17.826], [6.494, 2.901, 17.843], [0.007, 2.9, 17.838], [-6.472, 2.896, 17.825], [9.732, -0.054, 12.027], [3.254, -0.053, 12.037], [-3.227, -0.054, 12.024], [9.732, 2.898, 12.028], [3.254, 2.899, 12.037], [-3.227, 2.898, 12.023], [6.493, -0.053, 13.381], [0.012, -0.053, 13.382], [-6.469, -0.055, 13.37], [6.494, 2.899, 13.382], [0.013, 2.899, 13.379], [-6.471, 2.897, 13.372], [9.735, 1.424, 13.219], [3.253, 1.424, 13.23], [-3.228, 1.427, 13.218], [9.735, 4.378, 13.22], [3.253, 4.375, 13.23], [-3.228, 4.375, 13.217], [7.754, 1.422, 13.308], [1.272, 1.423, 13.305], [-5.211, 1.421, 13.297], [7.754, 4.374, 13.308], [1.272, 4.374, 13.305], [-5.211, 4.373, 13.297], [5.236, 1.423, 13.306], [-1.246, 1.422, 13.302], [-7.73, 1.421, 13.294], [5.236, 4.375, 13.306], [-1.246, 4.374, 13.302], [-7.73, 4.373, 13.294], [9.737, -0.055, 14.581], [3.253, -0.052, 14.591], [-3.23, -0.055, 14.574], [9.737, 2.897, 14.581], [3.253, 2.9, 14.591], [-3.23, 2.897, 14.574], [12.977, -0.055, 8.762], [6.495, -0.055, 8.771], [0.016, -0.054, 8.77], [12.977, 2.897, 8.762], [6.495, 2.897, 8.771], [0.016, 2.897, 8.77], [9.736, -0.054, 9.852], [3.254, -0.054, 9.862], [-3.227, -0.054, 9.854], [9.736, 2.897, 9.854], [3.254, 2.898, 9.861], [-3.227, 2.897, 9.852], [12.977, 1.421, 10.15], [6.495, 1.422, 10.159], [0.013, 1.422, 10.157], [12.977, 4.373, 10.15], [6.495, 4.374, 10.159], [0.013, 4.374, 10.157], [11.023, 1.421, 10.021], [4.542, 1.422, 10.029], [-1.94, 1.422, 10.02], [11.023, 4.373, 10.021], [4.542, 4.374, 10.029], [-1.94, 4.373, 10.02], [8.45, 1.421, 10.02], [1.969, 1.422, 10.027], [-4.514, 1.421, 10.018], [8.45, 4.373, 10.02], [1.969, 4.374, 10.027], [-4.514, 4.373, 10.018], [12.978, -0.055, 11.321], [6.498, -0.054, 11.331], [0.013, -0.054, 11.329], [12.978, 2.897, 11.321], [6.498, 2.898, 11.331], [0.013, 2.898, 11.329], [-11.244, 9.693, 29.829], [-25.826, 6.85, 29.685], [-20.944, 9.717, 29.796], [-16.109, 6.352, 29.66], [-13.805, 8.348, 29.751], [-28.391, 5.622, 29.625], [-23.393, 8.494, 29.661], [-18.682, 5.324, 29.704], [-11.517, 6.762, 29.755], [-25.973, 9.784, 29.642], [-21.153, 6.674, 29.818], [-16.483, 9.379, 29.65], [-13.707, 5.174, 29.682], [-28.262, 8.384, 29.559], [-23.559, 5.405, 29.539], [-18.798, 8.062, 29.648], [-13.114, 6.764, 31.988], [-27.707, 9.815, 31.911], [-22.88, 6.847, 31.943], [-17.9, 9.691, 31.953], [-15.457, 5.163, 31.959], [-10.573, 8.173, 31.984], [-25.212, 5.289, 31.974], [-20.329, 8.201, 32.026], [-12.98, 9.717, 32.02], [-27.56, 6.83, 31.963], [-22.735, 9.803, 31.974], [-17.796, 6.769, 31.947], [-15.474, 8.192, 31.905], [-10.582, 5.356, 31.95], [-25.187, 8.348, 31.881], [-20.294, 5.3, 31.981], [-14.689, 9.721, 34.233], [-29.273, 6.769, 34.233], [-24.412, 9.721, 34.233], [-19.55, 6.769, 34.233], [-12.258, 5.293, 34.234], [-26.842, 8.245, 34.234], [-21.981, 5.293, 34.234], [-17.119, 8.245, 34.234], [-14.689, 6.769, 34.234], [-29.273, 9.721, 34.234], [-24.412, 6.769, 34.234], [-19.55, 9.721, 34.234], [-12.258, 8.245, 34.234], [-26.842, 5.293, 34.234], [-21.981, 8.245, 34.234], [-17.119, 5.293, 34.234], [-11.448, 9.721, 36.548], [-26.032, 6.769, 36.548], [-21.171, 9.721, 36.548], [-16.309, 6.769, 36.548], [-13.878, 8.245, 36.548], [-28.463, 5.293, 36.548], [-23.601, 8.245, 36.548], [-18.74, 5.293, 36.548], [-11.448, 6.769, 36.548], [-26.032, 9.721, 36.548], [-21.171, 6.769, 36.548], [-16.309, 9.721, 36.548], [-13.878, 5.293, 36.548], [-28.463, 8.245, 36.548], [-23.601, 5.293, 36.548], [-18.74, 8.245, 36.548]]}, "notes_on_the_results": {"warnings": ["The energies of rutile's (110) slabs swing between odd and even numbers of layers. The work to part is 0.62 J/m² on six layers and 0.70 on seven, and thicker slabs weren't tried under this film."], "why_null": "work_to_part_before_sides_relax_J_per_m2, work_to_part_by_PET_MAD_J_per_m2 and given_back_as_sides_relax_J_per_m2 weren't calculated for the slabs that give the work to part. Values of electron_barrier_with_HSE06_edges_eV and barrier_range_over_the_middle_atoms_eV that aren't known to be sound are left out."}, "run_times": ["search of a film's placings with PET-MAD (172 atoms): 131 s on 16 vCPUs (AMD EPYC).", "r²SCAN+rVV10 relaxation of a slab, 5 runs (64 to 172 atoms): 42 to 1,717 s each on 16 vCPUs (AMD EPYC, Intel Xeon).", "r²SCAN+rVV10 relaxation of a joined cell (280 atoms): 604 s on 32 vCPUs (AMD EPYC).", "r²SCAN+rVV10 relaxation of a bare slab, 4 runs (216 to 252 atoms): 87 to 854 s each on 32 vCPUs (AMD EPYC, Intel Xeon).", "r²SCAN+rVV10 relaxation of a bare film in the DFT code, 4 runs (64 atoms): 139 to 194 s each on 16 vCPUs (AMD EPYC).", "r²SCAN+rVV10 relaxation of a joined cell (316 atoms): 1,945 s on 60 vCPUs (AMD EPYC)."]}